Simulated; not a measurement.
{"formula": "Hf5Ru6In", "space_group": "Immm", "property": "relaxed structure and formation energy", "method": {"name": "r²SCAN", "program": "dft", "known_error": "On alloys and other crystals with few anions or none in our tests, it missed measured formation enthalpies by 0.05 eV per atom and volumes by 1.5% on average. Its competing phases and elements may have used any of our builds. Put on one zero, their energies agreed within 0.13 meV per atom in nine of ten, but about one magnetic run in fifty ended in another state."}, "notes": ["A learned potential took the relaxation's first steps, and DFT finished it. No distortion of lower symmetry was looked for, except any that an order of spins or orbitals brings, so the crystal may be unstable against one.", "The values with spin–orbit coupling rest on a further run, with no atom moved. All the others leave it out.", "The hull is built from a list of measured and predicted phases of these elements, in the same method. Most of those were relaxed by a learned potential and then loosely by DFT, which in a few left the potential's cell as it was.", "In our tests the cohesive energies of 22 transition metals missed by 0.4 eV per atom on average, and a compound carries its elements' errors in proportion.", "The states at the Fermi level are averaged over about 0.1 eV.", "A label such as Hf1 counts that element's sites, in the structure's order.", "The formation energy is relative to hcp Hf, hcp Ru and tetragonal In.", "Our list of phases has no other structure of this formula, so none was compared."], "values": {"formation_energy_eV_per_atom": -0.776, "energy_above_hull_meV_per_atom": 0, "cohesive_energy_eV_per_atom": 6.78, "band_gap_eV": 0.0, "states_at_fermi_level_per_eV_per_atom": 0.22, "unenhanced_sommerfeld_coefficient_mJ_per_K2_per_mol_of_atoms": 0.51, "density_g_per_cm3": 13.35, "volume_Å3_per_atom": 16.73, "magnetic_order": "none", "formation_energy_with_spin_orbit_eV_per_atom": -0.784, "band_gap_with_spin_orbit_eV": 0.0, "states_at_fermi_level_with_spin_orbit_per_eV_per_atom": 0.23, "dimensions_of_bonding": 3, "is_polar": false, "nearest_neighbours_Å": {"Hf–Ru": 2.76, "Ru–In": 2.82}, "neighbours": {"Hf1": "8 Ru (4 at 2.76 and 4 at 2.80 Å), 2 In at 3.23 Å and 4 Hf at 3.23 Å", "Hf2": "8 Ru (2 at 2.76 and 6 at 2.81 Å), 2 In at 3.16 Å and 4 Hf (2 at 3.23 and 2 at 3.26 Å)", "Hf3": "8 Ru (2 at 2.76 and 6 at 2.78 Å) and 6 Hf (4 at 3.23 and 2 at 3.26 Å)", "Ru1": "6 Hf (4 at 2.76 and 2 at 2.78 Å), 2 In at 2.82 Å and 5 Ru (1 at 3.12 and 4 at 3.24 Å)", "Ru2": "7 Hf at 2.76 to 2.81 Å, 1 In at 2.83 Å and 6 Ru at 3.17 to 3.28 Å", "In": "8 Ru (4 at 2.82 and 4 at 2.83 Å) and 6 Hf (4 at 3.16 and 2 at 3.23 Å)"}, "lowest_mixture_of_other_formulas": [{"formula": "Hf3Ru4In", "space_group": "R-3m", "share_of_atoms": 0.667, "formation_energy_eV_per_atom": -0.714, "structure_is_from": "Alexandria"}, {"formula": "HfRu", "space_group": "Pm-3m", "share_of_atoms": 0.333, "formation_energy_eV_per_atom": -0.864, "structure_is_from": "the Materials Project"}], "energy_above_that_mixture_meV_per_atom": -12}, "structure": {"cell": {"a": 4.554, "b": 6.462, "c": 13.642}, "sites": [["Hf", "2a", 0, 0, 0], ["Hf", "4i", 0, 0, 0.339], ["Hf", "4j", 0.5, 0, 0.1683], ["Ru", "4h", 0, 0.2588, 0.5], ["Ru", "8l", 0, 0.246, 0.1693], ["In", "2d", 0.5, 0, 0.5]], "relaxed_in": "r²SCAN", "before_relaxation": {"source": "a guess, made by putting other elements into another crystal's structure, and relaxing or resizing it with learned potentials", "space_group": "Immm", "cell": {"a": 4.56, "b": 6.456, "c": 13.665}, "sites": [["Hf", "2a", 0, 0, 0], ["Hf", "4i", 0, 0, 0.3388], ["Hf", "4j", 0.5, 0, 0.1677], ["Ru", "4h", 0, 0.2559, 0.5], ["Ru", "8l", 0, 0.2473, 0.1684], ["In", "2d", 0.5, 0, 0.5]]}}, "notes_on_the_results": {"notes": ["The relaxed crystal is itself among the listed phases, one built by analogy with a form of Hf₅Ru₆Al.", "No lower state came from starting with parallel spins."]}, "run_times": {"relaxation_and_ground_state": ["The learned potential PET-MAD, first guess at the structure, which DFT may not use (12 atoms): 11 s on 4 vCPUs (Intel Xeon).", "r²SCAN single point, 4 runs (12 atoms): from 18 s (48 k-points, spin-polarised) to 37 s (160 k-points, spin-polarised, light settings) on 4 vCPUs, summing to 1.7 min.", "r²SCAN single point (12 atoms, 480 k-points): 12 s on 16 vCPUs (Intel Xeon).", "r²SCAN relaxation, 2 runs (12 atoms): 10 s (192 k-points, 5 steps) and 14 s (480 k-points, 3 steps) on 16 vCPUs (AMD EPYC).", "r²SCAN single point with band energies (12 atoms, 240 k-points, bands at 193 k-points): 20 s on 16 vCPUs (AMD EPYC).", "r²SCAN single point with density of states (12 atoms, 135 k-points, 1,080-point k-mesh for the density of states): 13 s on 16 vCPUs (AMD EPYC).", "r²SCAN+SOC single point with density of states (12 atoms, 135 k-points, 1,080-point k-mesh for the density of states): 55 s on 16 vCPUs (AMD EPYC).", "Together these used 41 vCPU-minutes."]}}